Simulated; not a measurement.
{"formula": "HfB2O5", "space_group": "P2_1/c", "property": "band gap", "method": {"name": "HSE06, without phonons or spin–orbit coupling, but for the values that name the coupling", "program": "dft"}, "notes": ["HSE06's band edges were sought on its k-mesh, at points where the ground state's bands lie at or near their edges, and where its own levels pointed to a narrower gap. So a place that symmetry doesn't fix is usually taken from those bands, and is only rough.", "The change that spin–orbit coupling makes to the gap is from HSE06 made self-consistent with it.", "Coordinates of k are in the reciprocal axes of the conventional cell."], "structure": {"cell": {"a": 4.384, "b": 6.906, "c": 8.97, "beta": 90.72}, "sites": [["Hf", "4e", 0.0012, 0.1123, 0.1707], ["B", "4e", 0.4643, 0.0869, 0.6664], ["B", "4e", 0.4727, 0.7293, 0.5764], ["O", "4e", 0.2132, 0.5903, 0.8206], ["O", "4e", 0.2315, 0.5971, 0.532], ["O", "4e", 0.3051, 0.1551, 0.8082], ["O", "4e", 0.3294, 0.6047, 0.1503], ["O", "4e", 0.3471, 0.2217, 0.5547]], "relaxed_in": "r²SCAN", "starting_structure": "a calculated one from the Materials Project"}, "values": {"band_gap_eV": 6.27, "gap_type": "indirect", "valence_top_at": "zone-boundary point k = (0.5, 0, 0)", "conduction_bottom_at": "Γ", "least_direct_gap_eV": 6.42, "least_direct_gap_at": "near k = (0.03, 0.19, −0.11)", "band_gap_with_spin_orbit_eV": 6.27, "least_direct_gap_with_spin_orbit_eV": 6.42}, "ground_state": {"method": "r²SCAN", "program": "dft", "energy_above_hull_meV_per_atom": 0, "band_gap_eV": 5.01, "band_gap_with_spin_orbit_eV": 5.0, "magnetic_order": "none"}, "notes_on_the_results": {"on_the_method": {"known_error": "In our tests on 19 crystals other than halides to which it gave over 6 eV, HSE06 missed the measured gap, mostly an edge of absorption, by 0.65 eV on average, and was usually too narrow."}}, "run_times": {"this_property": ["HSE06 single point with band energies, 2 runs (32 atoms): 26 s (16 k-points, bands at 1 k-point) and 32 s (24 k-points, bands at 3 k-points) on 16 vCPUs (AMD EPYC).", "HSE06+SOC single point with band energies (32 atoms, 16 k-points, bands at 1 k-point): 2.4 min on 32 vCPUs (AMD EPYC).", "Together these used 92 vCPU-minutes."]}}